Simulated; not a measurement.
{"property": "formation energy and charge levels of a defect in a 2D semiconductor or insulator", "host": "monolayer InSe (GaSe type)", "formula": "InSe", "defect": "the atoms of CO on a site of Se", "symbol": "CO_Se", "series": ["Groups on a site of Se, in monolayer InSe, with what is put in changing", "Monolayers with CO on the site of an anion, with the host changing"], "method": "Plane-wave PAW DFT in our DFT code, on a free-standing monolayer that repeats only in its plane, with no symmetry and no vibrations. r²SCAN+rVV10 made 97 rough relaxations in a cell of 36 sites at one k-point, from different sites, remade bonds, random moves and net spins, and from the lowest neutral shapes among 120 relaxations in the learned potential PET-MAD and in another. r²SCAN+rVV10 relaxed the lowest few at each charge in the main cell of 144 sites at Γ, and HSE06, which has no dispersion here, relaxed the lowest few of those, and each charge's shape at the next. r²SCAN+rVV10 also tried HSE06's lowest. rev-vdW-DF2 relaxed only r²SCAN+rVV10's lowest, or failing that HSE06's. Each of these three functionals has its own lattice, which is held. Forces were brought under 0.025 eV/Å. The charges from −2 to +2 were tried. The screened hybrid is a single point on HSE06's structure. It is r²SCAN with a share of exact exchange that follows the sheet's calculated screening, from 14% at short range to 100% at long range. Spin–orbit coupling is only in the values that name it, which are single points with any moment along the normal. Each listed charge's lowest state in the main cell was tested by our DFT code's search for lower electronic states. A charged cell is corrected to a lone defect by our own form of the dielectric-slab correction (after Komsa and others, Phys. Rev. X 4, 031044), with r²SCAN+rVV10's static polarisabilities and the far atoms' potentials.", "lab_check_and_known_error": "This kind missed its lab check for levels, sites and ionisation energies, and passed it for the type of doping. The levels were measured by tunnelling in Mo and W dichalcogenides on substrates, while these sheets are free, and are themselves uncertain by 0.1 to 0.35 eV. With spin–orbit shifts added, HSE06's one-electron levels missed 21 measured depths by 0.30 eV on average (14% of the gap, against a mark of 10%), mostly by being shallower, and ordered 87% of clearly different pairs rightly. Its charge transition levels missed 12 by 0.29 eV (15%), the screened hybrid's by 0.27 (14%), and both ordered only 55% rightly. HSE06 had the measured type of doping in 24 of 26 cases, and the site, shape or spin in 10 of 14, some of them measured on thicker crystals, and two hosts' ionisation energies missed by 3% on average. Before doubtful measurements were set aside those were 25 of 29, 10 of 15 and, for three hosts, 6%. No formation energy was checked against a measurement. In r²SCAN+rVV10, and mostly in Mo and W dichalcogenides, a cell about twice as large moved formation energies and levels by 0.02 eV on average (under 1% of the mean energy or gap), though a shallow carrier's can move by 0.2. In that functional VASP repeated 49 formation energies to 0.02 eV on average (0.7% of their mean size), and 99 levels to under 0.01 eV (0.3% of the gap). In 59 cases from across this kind, a search with three times the starts found an HSE06 state that was over 0.1 eV lower (4% of a typical gap) at 10 of 195 charges, by up to 0.85 eV, though at none in a Mo or W dichalcogenide.", "definitions": "A defect counts as named while its guests stay near their sites and no other atom leaves its own by most of a bond. Other defects of the same atoms, such as swaps, weren't searched in full. Charge transition levels are thermodynamic, between the lowest shapes and spins found at each charge, and include the weakly screened energy of charging a sheet in vacuum. Of the band gaps, only the screened hybrid's and G₀W₀'s have that energy too, so a level just beyond another method's edge (a negative depth) can be inside a free sheet's gap. The screened hybrid's depths can be a few tenths of an eV too large, as its gap is mostly wider than G₀W₀'s and lacks spin–orbit coupling. A substrate or a dielectric would narrow the gap, and make donors and acceptors shallower. A carrier spreads over the cell if its mean weight on the outer half of the atoms is over 60% of that on all. A charge that is only such a carrier isn't counted, and a method that doesn't hold a charge has no value for its levels. A defect that is positive at mid-gap acts as a donor, and one that is negative as an acceptor, while a neutral one may still be a deep trap. There two charges are given where a level lies within 0.1 eV, and a neutral defect's spread carrier counts as given up. The screening length is 2π times the in-plane polarisability. One-electron levels are Kohn–Sham eigenvalues above that method's valence band, aligned by the far atoms with no charge correction. They're among the ten bands on either side of the last filled one, less those that spread over the cell. Without spin or spin–orbit coupling each holds two electrons. HSE06's solid reservoirs have r²SCAN+rVV10's cells, which are scaled to its own minimum unless they hold layers, chains or molecules. In a limit that is rich in one of the host's elements, the monolayer sets the other's, and no further compound is considered. A method in which the monolayer is unstable against its elements has no such limits. Heights count from the bent sheet, and nearest atoms are in Å from the defect's middle, with z along the normal. Moments are Hirshfeld's. A small v is a vacancy.", "notes": ["In HSE06 and the screened hybrid the charge +2 is stable over less than 0.15 eV, which is within the method's error.", "In the screened hybrid the charge -2 is stable over less than 0.15 eV, which is within the method's error."], "host_values": {"lattice_constants_Å": {"HSE06": [4.039], "r²SCAN+rVV10": [4.007], "rev-vdW-DF2": [4.049]}, "bonds_in_HSE06_Å": {"In–Se": [2.65], "In–In": [2.8]}, "band_gap_eV": {"HSE06": 2.27, "screened hybrid": 3.18, "r²SCAN+rVV10": 2.07, "rev-vdW-DF2": 1.46, "r²SCAN+rVV10 with spin–orbit coupling": 2.05, "G₀W₀ from r²SCAN, on HSE06's structure": 3.02}, "valence_band_from_the_vacuum_eV": {"HSE06": -6.43, "screened hybrid": -6.95, "r²SCAN+rVV10": -6.27, "rev-vdW-DF2": -6.16, "r²SCAN+rVV10 with spin–orbit coupling": -6.24}, "static_screening_length_in_r²SCAN+rVV10_Å": 40.1, "carriers_trapped_by_the_perfect_sheet": {"about": "In the same cells and methods, the sheet with no defect was searched for a pair of holes or of electrons that traps itself, from joined atoms and broken bonds, and in HSE06 for a single carrier, from a few distortions. A positive depth means that they are lower trapped than in the band, and a negative one that the state is metastable. No barrier to trapping was calculated, and none of this was checked against a measurement.", "states": [{"carriers": "a hole", "structure_in_HSE06": "No bond is made or broken. The largest moment is 0.09 μB, on Se.", "transition": "(+1/0)", "above_the_valence_band_eV": {"HSE06": -0.24, "screened hybrid": 0.2}}, {"carriers": "two holes", "structure_in_HSE06": "One In lies 1.09 Å outwards from a site of In, with 3 Se at 2.52 Å. One In lies 1.09 Å outwards from a site of In, with 3 Se at 2.52 Å. Those two sites are 2.80 Å apart, one above the other.", "transition": "(+2/0)", "above_the_valence_band_eV": {"HSE06": -0.41, "screened hybrid": -0.05, "r²SCAN+rVV10": -0.74}}]}, "formation_energy_eV_per_formula_unit": {"HSE06": -1.29, "r²SCAN+rVV10": -1.2, "rev-vdW-DF2": -0.89}}, "formation_energy_when_neutral_eV": {"caution": "Some of these results are doubtful; see the notes after them.", "from graphite, O₂ gas and solid Se (P3_121)": {"HSE06": 2.05, "r²SCAN+rVV10": 1.87, "rev-vdW-DF2": 1.51}, "on the two limits": "They are lower bounds, since a guest's own compounds with the host's elements may form first, which can raise them by several eV.", "In-rich, with C from graphite and O from O₂ gas": {"HSE06": 0.76, "r²SCAN+rVV10": 0.67, "rev-vdW-DF2": 0.62}, "Se-rich, with C from graphite and O from O₂ gas": {"HSE06": 2.05, "r²SCAN+rVV10": 1.87, "rev-vdW-DF2": 1.51}, "notes_on_the_results": {"caution": ["At the charge 0 the same atoms were 0.3 eV lower as another defect, in HSE06, which isn't counted."]}}, "charge_with_the_Fermi_level_at_mid_gap": {"HSE06": "0", "screened hybrid": "0", "r²SCAN+rVV10": "0", "rev-vdW-DF2": "0"}, "charges_stable_within_the_gap": {"HSE06": [2, 1, 0], "screened hybrid": [2, 1, 0, -1, -2]}, "charge_transition_levels": [{"transition": "(+2/+1)", "caution": "Some of these results are doubtful; see the notes after them.", "from_the_vacuum_eV": {"HSE06": -6.4, "screened hybrid": -6.65, "r²SCAN+rVV10": -6.65, "rev-vdW-DF2": -6.52, "r²SCAN+rVV10 with spin–orbit coupling": -6.64}, "above_the_valence_band_eV": {"HSE06": 0.03, "screened hybrid": 0.29, "r²SCAN+rVV10": -0.38, "rev-vdW-DF2": -0.37, "r²SCAN+rVV10 with spin–orbit coupling": -0.4}, "below_the_conduction_band_eV": {"HSE06": 2.24, "screened hybrid": 2.88, "r²SCAN+rVV10": 2.45, "rev-vdW-DF2": 1.83, "r²SCAN+rVV10 with spin–orbit coupling": 2.45}, "notes_on_the_results": {"caution": ["In the screened hybrid the perfect sheet's own level for trapped holes is deeper than this one or within 0.2 eV of it, so in this step the defect holds them little better, if at all."]}}, {"transition": "(+1/0)", "caution": "Some of these results are doubtful; see the notes after them.", "from_the_vacuum_eV": {"HSE06": -5.6, "screened hybrid": -5.68, "r²SCAN+rVV10": -5.62, "rev-vdW-DF2": -5.68, "r²SCAN+rVV10 with spin–orbit coupling": -5.62}, "above_the_valence_band_eV": {"HSE06": 0.83, "screened hybrid": 1.26, "r²SCAN+rVV10": 0.65, "rev-vdW-DF2": 0.47, "r²SCAN+rVV10 with spin–orbit coupling": 0.62}, "below_the_conduction_band_eV": {"HSE06": 1.44, "screened hybrid": 1.91, "r²SCAN+rVV10": 1.42, "rev-vdW-DF2": 0.99, "r²SCAN+rVV10 with spin–orbit coupling": 1.42}, "notes_on_the_results": {"caution": ["At the charge 0 the same atoms were 0.3 eV lower as another defect, in HSE06, which isn't counted."]}}, {"transition": "(0/-1)", "caution": "Some of these results are doubtful; see the notes after them.", "from_the_vacuum_eV": {"HSE06": -4.14, "screened hybrid": -4.19, "r²SCAN+rVV10": -4.36, "rev-vdW-DF2": -4.54, "r²SCAN+rVV10 with spin–orbit coupling": -4.36}, "above_the_valence_band_eV": {"HSE06": 2.29, "screened hybrid": 2.75, "r²SCAN+rVV10": 1.91, "rev-vdW-DF2": 1.62, "r²SCAN+rVV10 with spin–orbit coupling": 1.88}, "below_the_conduction_band_eV": {"HSE06": -0.02, "screened hybrid": 0.43, "r²SCAN+rVV10": 0.16, "rev-vdW-DF2": -0.15, "r²SCAN+rVV10 with spin–orbit coupling": 0.16}, "notes_on_the_results": {"caution": ["At the charge 0 the same atoms were 0.3 eV lower as another defect, in HSE06, which isn't counted. At the charge -1 the same atoms were 0.4 eV lower as another defect, in HSE06, which isn't counted."]}}, {"transition": "(-1/-2)", "caution": "Some of these results are doubtful; see the notes after them.", "from_the_vacuum_eV": {"HSE06": -3.8, "screened hybrid": -3.8, "r²SCAN+rVV10": -3.75, "rev-vdW-DF2": -4.01, "r²SCAN+rVV10 with spin–orbit coupling": -3.74}, "above_the_valence_band_eV": {"HSE06": 2.64, "screened hybrid": 3.14, "r²SCAN+rVV10": 2.52, "rev-vdW-DF2": 2.15, "r²SCAN+rVV10 with spin–orbit coupling": 2.5}, "below_the_conduction_band_eV": {"HSE06": -0.37, "screened hybrid": 0.04, "r²SCAN+rVV10": -0.45, "rev-vdW-DF2": -0.69, "r²SCAN+rVV10 with spin–orbit coupling": -0.45}, "notes_on_the_results": {"caution": ["At the charge -1 the same atoms were 0.4 eV lower as another defect, in HSE06, which isn't counted."]}}], "agreement_of_the_methods": "HSE06, r²SCAN+rVV10 and rev-vdW-DF2 agree on the sign of the formation energy from the elements, and span 0.54 eV, or 26% of the largest. HSE06, screened hybrid, r²SCAN+rVV10 and rev-vdW-DF2 agree on its charge at mid-gap. From the vacuum, the 4 functionals' (+2/+1) levels span 0.25 eV, or 11% of HSE06's gap. From the vacuum, the 4 functionals' (+1/0) levels span 0.08 eV, or 4% of HSE06's gap. From the vacuum, the 4 functionals' (0/-1) levels span 0.40 eV, or 18% of HSE06's gap. From the vacuum, the 4 functionals' (-1/-2) levels span 0.26 eV, or 11% of HSE06's gap.", "states": [{"charge": 2, "method": "HSE06", "net_spin_μB": 0, "structure": "One C lies 0.68 Å outwards and 0.67 Å sideways from a site of Se, with 1 O at 1.12 Å. From it, that site's other neighbours are 3 In at 2.83 and 3.89 (×2) Å. One O lies 1.75 Å outwards and 0.31 Å sideways from a site of Se, with 1 C at 1.12 Å.", "Bader_charges_e": ["C +1.13", "O -1.15"], "one_electron_levels_in_the_gap_eV": {"HSE06": ["1.72: empty, 67% on In, 23% on Se, 8% on C", "2.25: empty, 65% on In, 25% on Se, 7% on C"], "r²SCAN+rVV10 with spin–orbit coupling": ["1.20 (×2): empty", "1.66 (×2): empty", "1.91 (×2): empty", "1.98 (×2): empty"]}, "charge_correction_eV": 2.72, "nearest_atoms": ["C 0.00 -0.18 3.24", "O 0.00 0.18 4.30", "In 0.00 -2.21 1.26", "In -2.47 1.92 1.10", "In 2.47 1.92 1.10", "Se 2.04 -3.02 2.65", "Se -2.04 -3.02 2.65", "Se 4.01 0.50 2.62", "Se -4.01 0.50 2.62", "Se -2.01 3.96 2.61", "Se 2.01 3.96 2.61"]}, {"charge": 1, "method": "HSE06", "net_spin_μB": 1, "structure": "One C lies 0.52 Å inwards and 0.40 Å sideways from a site of Se, with 1 O at 1.17 Å and 2 In at 2.44 Å. From it, that site's other neighbours are 1 In at 3.35 Å. One O lies 0.63 Å sideways from a site of Se, with 1 C at 1.17 Å.", "largest_moments_μB": ["C 0.26", "O 0.25", "In 0.12", "In 0.12"], "Bader_charges_e": ["C +0.69", "O -1.21"], "one_electron_levels_in_the_gap_eV": {"HSE06": ["0.13: up, filled, 33% on In, 26% on C, 26% on Se, 15% on O", "1.59: down, empty, 39% on In, 23% on C, 21% on Se, 17% on O"], "r²SCAN+rVV10 with spin–orbit coupling": ["0.20: filled", "1.08: empty", "1.77: empty", "1.89: empty"]}, "charge_correction_eV": 0.68, "nearest_atoms": ["C 0.45 -0.26 2.09", "O -0.45 0.26 2.65", "In 0.20 -2.56 1.32", "In 2.32 1.10 1.32", "In -2.36 1.36 1.25", "Se -1.97 3.49 2.67", "Se -4.01 -0.04 2.67", "Se 2.18 -3.59 2.66", "Se 4.20 -0.10 2.66", "Se 2.09 3.37 2.64", "Se -1.88 -3.50 2.64"], "next_states_found": [{"higher_by_eV": {"HSE06": 0.22}, "net_spin_μB": 1, "structure": "One C lies 1.02 Å outwards and 0.95 Å sideways from a site of Se, with 1 O at 1.12 Å. From it, that site's other neighbours are 3 In at 2.78, 3.72 and 3.74 Å. One O lies 2.06 Å outwards and 0.51 Å sideways from a site of Se, with 1 C at 1.12 Å."}]}, {"charge": 0, "method": "HSE06", "net_spin_μB": 0, "structure": "One C lies 0.60 Å inwards and 0.35 Å sideways from a site of Se, with 1 O at 1.22 Å and 2 In at 2.27 Å. From it, that site's other neighbours are 1 In at 3.19 Å. One O lies 0.22 Å inwards and 0.82 Å sideways from a site of Se, with 1 C at 1.22 Å and 1 In at 2.24 Å.", "Bader_charges_e": ["C +0.44", "O -1.27"], "one_electron_levels_in_the_gap_eV": {"HSE06": ["0.74: filled, 35% on In, 25% on C, 21% on Se, 19% on O"], "r²SCAN+rVV10 with spin–orbit coupling": ["0.87 (×2): filled"]}, "nearest_atoms": ["C 0.50 -0.29 2.09", "O -0.50 0.29 2.46", "In -2.19 1.26 1.35", "In 0.31 -2.48 1.49", "In 2.30 0.97 1.49", "Se -1.89 3.47 2.70", "Se -3.95 -0.10 2.70", "Se 2.32 -3.68 2.70", "Se 4.34 -0.17 2.70", "Se 2.19 3.34 2.69", "Se -1.80 -3.57 2.69", "In 0.23 -2.52 -1.32", "In 2.30 1.06 -1.32"], "next_states_found": [{"higher_by_eV": {"HSE06": 0.27}, "net_spin_μB": 2, "structure": "One C lies 0.29 Å inwards from a site of Se, with 1 O at 1.20 Å and 3 In at 2.43 Å. One O lies 0.91 Å outwards from a site of Se, with 1 C at 1.20 Å."}]}, {"charge": -1, "method": "HSE06", "net_spin_μB": 1, "structure": "One C lies 0.10 Å inwards and 0.26 Å sideways from a site of Se, with 1 O at 1.20 Å and 3 In at 2.28 and 2.45 (×2) Å. One O lies 1.11 Å outwards and 0.18 Å sideways from a site of Se, with 1 C at 1.20 Å. Around a taken site of Se, In–In has closed from 4.04 to 3.36 Å.", "largest_moments_μB": ["O 0.27", "C 0.15", "In 0.13", "In 0.12"], "Bader_charges_e": ["C +0.34", "O -1.15"], "one_electron_levels_in_the_gap_eV": {"HSE06": ["0.00: up, filled, 66% on Se, 34% on In", "0.05: up, filled, 66% on Se, 34% on In", "0.08: up, filled, 66% on Se, 33% on In", "1.10: up, filled, 42% on In, 24% on Se, 18% on O, 16% on C", "1.25: up, filled, 38% on In, 23% on Se, 22% on C, 17% on O", "0.01: down, filled, 66% on Se, 34% on In", "0.05: down, filled, 66% on Se, 34% on In", "0.11: down, filled, 66% on Se, 34% on In", "1.28: down, filled, 42% on In, 23% on Se, 19% on O, 16% on C"], "r²SCAN+rVV10 with spin–orbit coupling": ["0.04 (×4): filled", "0.10 (×2): filled", "1.10: filled", "1.25 (×2): filled", "1.97: empty"]}, "charge_correction_eV": 0.7, "nearest_atoms": ["C 0.03 0.02 2.56", "O -0.03 -0.02 3.76", "In 1.76 1.00 1.45", "In -0.32 -2.13 1.45", "In -2.00 0.78 1.45", "Se 1.86 3.39 2.67", "Se 3.88 -0.10 2.67", "Se 1.75 -3.52 2.62", "Se -2.17 3.26 2.62", "Se -2.23 -3.60 2.67", "Se -4.22 -0.14 2.68"]}, {"charge": -2, "method": "HSE06", "net_spin_μB": 0, "structure": "One C lies 0.47 Å outwards and 0.87 Å sideways from a site of Se, with 1 O at 1.16 Å and 2 In at 2.38 Å. From it, that site's other neighbours are 1 In at 3.16 Å. One O lies 1.62 Å outwards and 0.71 Å sideways from a site of Se, with 1 C at 1.16 Å. Of the host's atoms, these have drawn together: In–In from 4.04 to 3.21 Å (×2).", "Bader_charges_e": ["C +0.71", "O -1.20"], "one_electron_levels_in_the_gap_eV": {"HSE06": ["0.04 (×2): filled, 65% on Se, 35% on In", "0.06: filled, 65% on Se, 35% on In", "0.15: filled, 66% on Se, 33% on In", "0.27: filled, 64% on Se, 36% on In", "1.24: filled, 55% on In, 36% on Se, 6% on C", "1.36: filled, 45% on In, 27% on Se, 15% on C, 13% on O"], "r²SCAN+rVV10 with spin–orbit coupling": ["0.04 (×4): filled", "0.08 (×2): filled", "0.17 (×2): filled", "0.28 (×2): filled", "1.18 (×2): filled", "1.34 (×2): filled"]}, "charge_correction_eV": 2.75, "nearest_atoms": ["C 0.07 -0.04 3.22", "O -0.07 0.04 4.37", "In -2.23 1.28 1.50", "In -0.87 -1.62 1.70", "In 0.97 1.56 1.70", "Se 1.30 -3.13 2.68", "Se 3.36 0.44 2.68", "Se -2.67 3.81 2.65", "Se -4.64 0.40 2.65", "In 3.29 -1.90 1.48"]}], "lowest_neutral_shapes_of_the_search": [{"method": "r²SCAN+rVV10, roughly, in the small cell", "above_the_lowest_eV": 0.0, "net_spin_μB": 0, "structure": "One C lies 0.35 Å outwards and 0.86 Å sideways from a site of Se, with 1 O at 1.14 Å and 1 In at 2.37 Å. From it, that site's other neighbours are 2 In at 3.04 Å. One O lies 1.46 Å outwards and 0.62 Å sideways from a site of Se, with 1 C at 1.14 Å. Of the host's atoms, these have drawn together: In–In from 4.01 to 3.11 Å."}, {"method": "r²SCAN+rVV10, roughly, in the small cell", "above_the_lowest_eV": 0.12, "net_spin_μB": 0, "structure": "One C lies 0.49 Å inwards and 0.24 Å sideways from a site of Se, with 1 O at 1.22 Å and 2 In at 2.29 Å. From it, that site's other neighbours are 1 In at 3.02 Å. One O lies 0.09 Å outwards and 0.84 Å sideways from a site of Se, with 1 C at 1.22 Å and 1 In at 2.30 Å."}, {"method": "r²SCAN+rVV10, roughly, in the small cell", "above_the_lowest_eV": 0.44, "net_spin_μB": 0, "structure": "One C lies 0.57 Å inwards and 0.28 Å sideways from a site of Se, with 1 O at 1.23 Å and 2 In at 2.27 and 2.29 Å. From it, that site's other neighbours are 1 In at 2.96 Å. One O lies 0.06 Å outwards and 0.83 Å sideways from a site of Se, with 1 C at 1.23 Å and 1 In at 2.30 Å."}], "run_times": ["r²SCAN+rVV10 single point in our DFT code (36 atoms): 12 s on 4 vCPUs (AMD EPYC).", "r²SCAN+rVV10 rough relaxations of the search, up to eight in turn, in our DFT code, 18 runs (37 atoms): 170 to 2,185 s each on 4 vCPUs (AMD EPYC, Intel Xeon).", "relaxations with a learned potential, and not DFT (37 atoms): 12 s on one shared H100.", "relaxations with the learned potential PET-MAD, and not DFT (37 atoms): 110 s on 16 vCPUs (Intel Xeon).", "r²SCAN+rVV10 single point in our DFT code, 5 runs (144 to 145 atoms): 90 to 283 s each on 16 vCPUs (AMD EPYC, AMD EPYC 9755, Intel Xeon).", "r²SCAN+rVV10 relaxation in our DFT code, 7 runs (145 atoms): 219 to 3,177 s each on 16 vCPUs (AMD EPYC, Intel Xeon).", "r²SCAN+rVV10 relaxation in our DFT code, in which at least one calculation stopped for want of memory, 4 runs (145 atoms): 99 to 533 s each on 16 vCPUs (AMD EPYC).", "r²SCAN+rVV10 relaxation in our DFT code, 4 runs (145 atoms): 26 to 29 s each on one H100.", "HSE06 single point in our DFT code (144 atoms): 19 s on one H100.", "HSE06 relaxation in our DFT code, 16 runs (145 atoms): 21 to 150 s each on one H100.", "HSE06 search for a lower electronic state in our DFT code, 5 runs (145 atoms): 74 to 101 s each on one H100.", "r²SCAN+rVV10 search for a lower electronic state in our DFT code, in which at least one calculation stopped for want of memory, 5 runs (145 atoms): 111 to 1,156 s each on 16 vCPUs (AMD EPYC, Intel Xeon).", "r²SCAN+rVV10 search for a lower electronic state in our DFT code, 5 runs (145 atoms): 21 to 42 s each on one H100.", "screened hybrid single point in our DFT code (144 atoms): 60 s on one H200.", "screened hybrid single point with a search for a lower electronic state in our DFT code, 5 runs (145 atoms): 102 to 299 s each on one H100.", "rev-vdW-DF2 single point in our DFT code (144 atoms): 96 s on 16 vCPUs (AMD EPYC).", "rev-vdW-DF2 relaxation with a search for a lower electronic state in our DFT code, 5 runs (145 atoms): 182 to 1,153 s each on 16 vCPUs (AMD EPYC, Intel Xeon).", "r²SCAN+rVV10 spin–orbit single point in our DFT code (144 atoms): 19 s on one H200.", "r²SCAN+rVV10 spin–orbit single point with a search for a lower electronic state in our DFT code, 5 runs (145 atoms): 22 to 72 s each on one H100.", "r²SCAN+rVV10 single point in our DFT code, in which at least one calculation stopped for want of memory, 2 runs (145 atoms): 298 to 339 s each on 16 vCPUs (Intel Xeon).", "r²SCAN+rVV10 single point in our DFT code, 2 runs (145 atoms): 15 to 22 s each on one H100."]}